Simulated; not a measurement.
{"formula": "Sr4AgGa3", "space_group": "Pmm2", "property": "plasma frequency and Fermi velocity", "method": {"name": "r²SCAN", "program": "The DFT code and BoltzTraP2 26.3.1", "known_error": "In our tests on 28 metals, its plasma frequencies missed the measured ones by 13% in the median and were mostly too high, most of all in the magnets Fe and FeSn, at 1.7 and 2.6 times the measured."}, "notes": ["BoltzTraP2 interpolated the bands from 385 irreducible k-points. The sums over the Fermi surface are at 300 K, without spin–orbit coupling. The plasma frequency is Drude's, unscreened. All electrons are taken to have one mean free path λ, which isn't calculated. Correlations that make electrons heavier are left out."], "structure": {"cell": {"a": 4.503, "b": 4.836, "c": 11.53}, "sites": [["Sr", "1a", 0, 0, 0], ["Sr", "1b", 0, 0.5, 0.494], ["Sr", "1c", 0.5, 0, 0.28], ["Sr", "1d", 0.5, 0.5, 0.7825], ["Ag", "1a", 0, 0, 0.6968], ["Ga", "1b", 0, 0.5, 0.1985], ["Ga", "1c", 0.5, 0, 0.581], ["Ga", "1d", 0.5, 0.5, 0.0793]], "relaxed_in": "r²SCAN", "starting_structure": "a calculated one from the Alexandria database"}, "values": {"plasma_frequency_eV": 2.77, "rms_fermi_velocity_1e5_m_per_s": 3.3, "resistivity_times_mean_free_path_1e-16_ohm_m2": 22.7, "lowest_plasma_frequency_eV": 1.46, "highest_plasma_frequency_eV": 3.36, "resistivity_times_mean_free_path_along_best_axis_1e-16_ohm_m2": 15.7, "resistivity_times_mean_free_path_along_worst_axis_1e-16_ohm_m2": 81.4}, "ground_state": {"method": "r²SCAN", "program": "dft", "energy_above_hull_meV_per_atom": 49, "magnetic_order": "none"}, "notes_on_the_results": {"notes": ["The plasma frequency is 3.36 eV along a, 3.09 along b and 1.46 along c, with a root mean square of 2.77. On their own k-mesh, these sums have 0.84 states per eV and atom at the Fermi level.", "The resistivity times λ is 15.7 × 10⁻¹⁶ Ω m² along a, 17.7 along b and 81.4 along c, with a harmonic mean of 22.7."]}, "run_times": {"this_property": ["r²SCAN single point with band energies (8 atoms, 192 k-points, bands at 64 k-points): 32 s on 4 vCPUs (AMD EPYC).", "r²SCAN single point with band energies, 4 runs (8 atoms, 192 k-points): from 15 s (bands at 158 k-points) to 25 s (bands at 320 k-points) on 16 vCPUs (AMD EPYC), summing to 82 s.", "BoltzTraP2, band interpolation and Boltzmann transport, 3 runs (8 atoms, 7 bands): from 3 s (64 irreducible k-points) to 5 s (385 irreducible k-points) on 4 vCPUs (AMD EPYC), summing to 12 s.", "Together these used 25 vCPU-minutes."]}}